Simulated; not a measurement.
{"series": "The ions of MoOIₙ, in the gas", "what_changes": "the number of I ligands, n", "about": "These values are gathered from the members' own records, and the series may have further members that aren't given here. A pair of members is compared in the methods that have both. The methods disagree on it if two put it in opposite orders, each by more than any stated margin, and it's otherwise too close to tell if one is within that margin. Signs are counted likewise. A percentage is null where the mean size is within the margin. Agreement between methods doesn't show that they're right.", "quantities": [{"quantity": "the vertical ionisation energy, in eV", "methods_and_checks": ["Single points in PySCF, in a triple-zeta basis with diffuse functions (quadruple zeta for CCSD(T)), on ωB97X-D3(BJ) structures, with a shared spin–orbit shift and, unless the value is vertical, zero-point energy. A member may never have been made. The check that follows covers only the members that are marked as within it. On 24 measured vertical ionisation energies of transition metals' compounds (d⁰ and d¹⁰ halides and oxides, metallocenes and two carbonyls), ωB97M-V is off by a mean of 0.22 eV (2.3%), which passes the limit of 5% that was set beforehand, as do its trends."], "members": [{"member": "MoO", "note": "In the reference determinant of B2GP-PLYP-D3(BJ), MoO⁺ at the neutral's structure is a mixture of spins (⟨S²⟩ is 4.06, against 3.75 for a pure quartet), which makes B2GP-PLYP-D3(BJ) less sure.", "ωB97M-V": 7.65, "PBE0-D3(BJ)": 7.73, "r²SCAN-D4": 7.72, "B2GP-PLYP-D3(BJ)": 7.6, "CCSD(T)": 7.46}, {"member": "MoOI2", "note": "ωB97M-V is 0.42 eV from CCSD(T) for this value, so the main value is unsure. In the reference determinant of CCSD(T), MoOI2⁺ at the neutral's structure is a mixture of spins (⟨S²⟩ is 0.99, against 0.75 for a pure doublet), which makes CCSD(T) and B2GP-PLYP-D3(BJ) less sure.", "ωB97M-V": 8.95, "PBE0-D3(BJ)": 8.66, "r²SCAN-D4": 8.39, "B2GP-PLYP-D3(BJ)": 8.6, "CCSD(T)": 8.53}], "agreement": {"margin": 0.05, "all methods": {"on_each_member's_sign": {"agree": 2, "disagree": 0}, "on_each_pair's_order": {"agree": 1, "disagree": 0}}, "PBE0-D3(BJ) against ωB97M-V": {"on_each_member's_sign": {"agree": 2, "disagree": 0}, "on_each_pair's_order": {"agree": 1, "disagree": 0}, "mean_difference": -0.105, "mean_absolute_difference_as_percent_of_the_mean_size": 2.2, "mean_absolute_difference_in_changes_between_members_as_percent_of_their_mean_size": 28.5}, "r²SCAN-D4 against ωB97M-V": {"on_each_member's_sign": {"agree": 2, "disagree": 0}, "on_each_pair's_order": {"agree": 1, "disagree": 0}, "mean_difference": -0.245, "mean_absolute_difference_as_percent_of_the_mean_size": 3.8, "mean_absolute_difference_in_changes_between_members_as_percent_of_their_mean_size": 48.5}, "B2GP-PLYP-D3(BJ) against ωB97M-V": {"on_each_member's_sign": {"agree": 2, "disagree": 0}, "on_each_pair's_order": {"agree": 1, "disagree": 0}, "mean_difference": -0.2, "mean_absolute_difference_as_percent_of_the_mean_size": 2.4, "mean_absolute_difference_in_changes_between_members_as_percent_of_their_mean_size": 23.1}, "CCSD(T) against ωB97M-V": {"on_each_member's_sign": {"agree": 2, "disagree": 0}, "on_each_pair's_order": {"agree": 1, "disagree": 0}, "mean_difference": -0.305, "mean_absolute_difference_as_percent_of_the_mean_size": 3.7, "mean_absolute_difference_in_changes_between_members_as_percent_of_their_mean_size": 17.7}}}, {"quantity": "the adiabatic ionisation energy, in eV", "methods_and_checks": ["Single points in PySCF, in a triple-zeta basis with diffuse functions (quadruple zeta for CCSD(T)), on ωB97X-D3(BJ) structures, with a shared spin–orbit shift and, unless the value is vertical, zero-point energy. A member may never have been made. Each ion has the lowest form that any start reached. Other isomers weren't searched for, and may lie lower. The check that follows covers only the members that are marked as within it. On 23 measured adiabatic ionisation energies of transition metals' compounds (small oxides, carbonyls, Cp compounds and three monofluorides), ωB97M-V is off by a mean of 0.22 eV (2.9%), which passes the limit of 5% that was set beforehand, as do its trends."], "members": [{"member": "MoO", "note": "It's within the check. The methods disagree on the spin of MoO⁺: the doublet is lower in ωB97M-V, by up to 0.10 eV. The relaxed MoO⁺ is taken as the quartet in every method.", "ωB97M-V": 7.53, "PBE0-D3(BJ)": 7.63, "r²SCAN-D4": 7.67, "B2GP-PLYP-D3(BJ)": 7.39, "CCSD(T)": 7.41}, {"member": "MoOI2", "ωB97M-V": 8.85, "PBE0-D3(BJ)": 8.6, "r²SCAN-D4": 8.38, "B2GP-PLYP-D3(BJ)": 8.28, "CCSD(T)": 8.53}], "agreement": {"margin": 0.05, "all methods": {"on_each_member's_sign": {"agree": 2, "disagree": 0}, "on_each_pair's_order": {"agree": 1, "disagree": 0}}, "PBE0-D3(BJ) against ωB97M-V": {"on_each_member's_sign": {"agree": 2, "disagree": 0}, "on_each_pair's_order": {"agree": 1, "disagree": 0}, "mean_difference": -0.075, "mean_absolute_difference_as_percent_of_the_mean_size": 2.1, "mean_absolute_difference_in_changes_between_members_as_percent_of_their_mean_size": 26.5}, "r²SCAN-D4 against ωB97M-V": {"on_each_member's_sign": {"agree": 2, "disagree": 0}, "on_each_pair's_order": {"agree": 1, "disagree": 0}, "mean_difference": -0.165, "mean_absolute_difference_as_percent_of_the_mean_size": 3.7, "mean_absolute_difference_in_changes_between_members_as_percent_of_their_mean_size": 46.2}, "B2GP-PLYP-D3(BJ) against ωB97M-V": {"on_each_member's_sign": {"agree": 2, "disagree": 0}, "on_each_pair's_order": {"agree": 1, "disagree": 0}, "mean_difference": -0.355, "mean_absolute_difference_as_percent_of_the_mean_size": 4.3, "mean_absolute_difference_in_changes_between_members_as_percent_of_their_mean_size": 32.6}, "CCSD(T) against ωB97M-V": {"on_each_member's_sign": {"agree": 2, "disagree": 0}, "on_each_pair's_order": {"agree": 1, "disagree": 0}, "mean_difference": -0.22, "mean_absolute_difference_as_percent_of_the_mean_size": 2.7, "mean_absolute_difference_in_changes_between_members_as_percent_of_their_mean_size": 15.2}}}, {"quantity": "the adiabatic electron affinity, in eV", "methods_and_checks": ["Single points in PySCF, in a triple-zeta basis with diffuse functions (quadruple zeta for CCSD(T)), on ωB97X-D3(BJ) structures, with a shared spin–orbit shift and, unless the value is vertical, zero-point energy. A member may never have been made. Each ion has the lowest form that any start reached. Other isomers weren't searched for, and may lie lower. The check that follows covers only the members that are marked as within it. On 36 measured adiabatic electron affinities of transition metals' compounds (mostly oxides and carbonyls, with only two halides), ωB97M-V is off by a mean of 0.20 eV (9.8%), which passes the limit of 12% that was set beforehand, as do its trends."], "members": [{"member": "MoO", "note": "It's within the check. The methods disagree on the spin of MoO⁻: the sextet is lower in PBE0-D3(BJ) and r²SCAN-D4, by up to 0.23 eV. The relaxed MoO⁻ is taken as the quartet in every method.", "ωB97M-V": 1.18, "PBE0-D3(BJ)": 0.92, "r²SCAN-D4": 0.88, "B2GP-PLYP-D3(BJ)": 1.05, "CCSD(T)": 1.24}, {"member": "MoOI2", "ωB97M-V": 2.49, "PBE0-D3(BJ)": 2.19, "r²SCAN-D4": 2.09, "B2GP-PLYP-D3(BJ)": 2.25, "CCSD(T)": 2.37}], "agreement": {"margin": 0.05, "all methods": {"on_each_member's_sign": {"agree": 2, "disagree": 0}, "on_each_pair's_order": {"agree": 1, "disagree": 0}}, "PBE0-D3(BJ) against ωB97M-V": {"on_each_member's_sign": {"agree": 2, "disagree": 0}, "on_each_pair's_order": {"agree": 1, "disagree": 0}, "mean_difference": -0.28, "mean_absolute_difference_as_percent_of_the_mean_size": 15.3, "mean_absolute_difference_in_changes_between_members_as_percent_of_their_mean_size": 3.1}, "r²SCAN-D4 against ωB97M-V": {"on_each_member's_sign": {"agree": 2, "disagree": 0}, "on_each_pair's_order": {"agree": 1, "disagree": 0}, "mean_difference": -0.35, "mean_absolute_difference_as_percent_of_the_mean_size": 19.1, "mean_absolute_difference_in_changes_between_members_as_percent_of_their_mean_size": 7.6}, "B2GP-PLYP-D3(BJ) against ωB97M-V": {"on_each_member's_sign": {"agree": 2, "disagree": 0}, "on_each_pair's_order": {"agree": 1, "disagree": 0}, "mean_difference": -0.185, "mean_absolute_difference_as_percent_of_the_mean_size": 10.1, "mean_absolute_difference_in_changes_between_members_as_percent_of_their_mean_size": 8.4}, "CCSD(T) against ωB97M-V": {"on_each_member's_sign": {"agree": 2, "disagree": 0}, "on_each_pair's_order": {"agree": 1, "disagree": 0}, "mean_difference": -0.03, "mean_absolute_difference_as_percent_of_the_mean_size": 4.9, "mean_absolute_difference_in_changes_between_members_as_percent_of_their_mean_size": 13.7}}}, {"quantity": "the peak of the total cross section for ionisation by electrons, in Å²", "methods_and_checks": ["The binary-encounter-Bethe (BEB) model, on PySCF's Hartree–Fock orbitals with its threshold moved to DFT's ionisation energy, or on G₀W₀'s levels from ωB97X-D3(BJ). Both have core potentials beyond Ne. On 1 measured peak cross section of a transition metal's compound, BEB on Hartree–Fock's levels is off by 0.30 Å² (2.0%), but that is too few to judge."], "members": [{"member": "MoO", "BEB on Hartree–Fock's levels": 6.78, "BEB on G₀W₀'s levels": 7.77}, {"member": "MoOI2", "BEB on Hartree–Fock's levels": 14.9, "BEB on G₀W₀'s levels": 17.0}], "agreement": {"BEB on G₀W₀'s levels against BEB on Hartree–Fock's levels": {"on_each_member's_sign": {"agree": 2, "disagree": 0}, "on_each_pair's_order": {"agree": 1, "disagree": 0}, "mean_difference": 1.54, "mean_absolute_difference_as_percent_of_the_mean_size": 14.3, "mean_absolute_difference_in_changes_between_members_as_percent_of_their_mean_size": 13.7}}}, {"quantity": "the mean static electronic polarisability, in Å³", "methods_and_checks": ["ωB97M-V without its VV10 term, in PySCF, with all electrons in x2c-TZVPPall and diffuse functions. The polarisability is the electronic part alone, from the dipole in small static fields. The check that follows covers only the members that are marked as within it. On 16 measured polarisabilities (of hydrides, halides, three metallocenes and OsO4), ωB97M-V is off by a mean of 0.31 Å³ (3.6%), which passes the limit of 6% that was set beforehand, as do its trends."], "members": [{"member": "MoO", "ωB97M-V": 10.3}, {"member": "MoOI2", "ωB97M-V": 17.1}]}]}